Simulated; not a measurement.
{"formula": "Sc2AgSi2", "space_group": "P4/mbm", "property": "relaxed structure and formation energy", "method": {"name": "r²SCAN", "program": "dft", "known_error": "On alloys and other crystals with few anions or none in our tests, it missed measured formation enthalpies by 0.05 eV per atom and volumes by 1.5% on average. Its competing phases and elements may have used one too. Put on one zero, their energies agreed within 0.13 meV per atom in nine of ten, but about one magnetic run in fifty ended in another state."}, "notes": ["A learned potential took the relaxation's first steps, and DFT finished it. No distortion of lower symmetry was looked for, except any that an order of spins or orbitals brings, so the crystal may be unstable against one.", "The hull is built from a list of measured and predicted phases of these elements, in the same method. Most of those were relaxed by a learned potential and then loosely by DFT, which in a few left the potential's cell as it was.", "In our tests the cohesive energies of 22 transition metals missed by 0.4 eV per atom on average, and a compound carries its elements' errors in proportion.", "The states at the Fermi level are averaged over about 0.1 eV.", "The formation energy is relative to hcp Sc (ferromagnetic in r²SCAN, unlike the real metal; the moments lower that metal by about 40 meV per Sc atom), fcc Ag and diamond Si.", "Our list of phases has no other structure of this formula, so none was compared."], "values": {"formation_energy_eV_per_atom": -0.661, "energy_above_hull_meV_per_atom": 34, "cohesive_energy_eV_per_atom": 4.71, "band_gap_eV": 0.0, "states_at_fermi_level_per_eV_per_atom": 0.51, "unenhanced_sommerfeld_coefficient_mJ_per_K2_per_mol_of_atoms": 1.2, "density_g_per_cm3": 4.74, "volume_Å3_per_atom": 17.8, "magnetic_order": "none", "dimensions_of_bonding": 3, "is_polar": false, "nearest_neighbours_Å": {"Si–Si": 2.34, "Ag–Si": 2.64, "Sc–Si": 2.77}, "neighbours": {"Sc": "6 Si (2 at 2.77 and 4 at 2.84 Å), 4 Ag at 3.18 Å and 5 Sc (1 at 3.27 and 4 at 3.48 Å)", "Ag": "4 Si at 2.64 Å and 8 Sc at 3.18 Å [cuboctahedron]", "Si": "1 Si at 2.34 Å, 2 Ag at 2.64 Å and 6 Sc (2 at 2.77 and 4 at 2.84 Å)"}, "lowest_mixture_of_other_formulas": [{"formula": "ScSi", "space_group": "Cmcm", "share_of_atoms": 0.8, "formation_energy_eV_per_atom": -0.87, "structure_is_from": "the Materials Project"}, {"formula": "Ag", "share_of_atoms": 0.2}], "energy_above_that_mixture_meV_per_atom": 34}, "structure": {"cell": {"a": 6.66, "c": 4.013}, "sites": [["Sc", "4g", 0.1736, 0.6736, 0], ["Ag", "2b", 0, 0, 0.5], ["Si", "4h", 0.3757, 0.8757, 0.5]], "relaxed_in": "r²SCAN", "before_relaxation": {"source": "a calculated one from the Alexandria database", "space_group": "P4/mbm", "cell": {"a": 6.701, "c": 3.996}, "sites": [["Sc", "4g", 0.1735, 0.6735, 0], ["Ag", "2b", 0, 0, 0.5], ["Si", "4h", 0.3756, 0.8756, 0.5]]}}, "notes_on_the_results": {"notes": ["The relaxed crystal is itself among the listed phases, one from Alexandria.", "No lower state came from starting with parallel or opposed spins."]}, "run_times": {"relaxation_and_ground_state": ["The learned potential PET-MAD, first guess at the structure, which DFT may not use (10 atoms): 13 s on 4 vCPUs (AMD EPYC).", "r²SCAN single point, 11 runs: from 8 s (10 atoms, 180 k-points, light settings) to 33 s (20 atoms, 96 k-points, spin-polarised, light settings) on 4 vCPUs (AMD EPYC), summing to 2.5 min.", "r²SCAN single point (20 atoms, 96 k-points, spin-polarised, light settings): 14 s on 16 vCPUs (AMD EPYC).", "r²SCAN relaxation (10 atoms, 216 k-points, 6 steps): 12 s on 4 vCPUs (AMD EPYC).", "r²SCAN relaxation (10 atoms, 504 k-points, 5 steps): 9 s on 16 vCPUs (AMD EPYC).", "r²SCAN single point with band energies (10 atoms, 250 k-points, bands at 138 k-points): 6 s on 16 vCPUs (AMD EPYC).", "Together these used 20 vCPU-minutes."]}}